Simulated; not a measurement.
{"formula": "Sr4TeS3", "space_group": "R-3m", "property": "Bader charges", "method": {"name": "r²SCAN+rVV10, with Bader's analysis of the density", "program": "our DFT code", "known_error": "In our tests on over 100 crystals, our DFT code's and VASP's mean charges of an element differed by 0.01 e in the median, and by about 0.3 e at most, in perchlorates, where our DFT code's match a calculation with all the electrons."}, "notes": ["A Bader charge is not an oxidation state: in a salt it's usually smaller, and in an alloy it also counts how the atoms share the space.", "Our own script averages the atoms' charges, and gives any maximum of the density on a bond between two like atoms of a non-metal or metalloid to those atoms.", "The values leave out spin–orbit coupling.", "The remaining notes are on the crystal's structure and ground state.", "The gap in r²SCAN+rVV10 is typically 20 to 30% too narrow, by our tests.", "With spin–orbit coupling a gap in r²SCAN+rVV10 is usually too narrow, so it needn't be nearer the real one than the gap without."], "values": {"mean_charges_e": {"Sr": 1.51, "Te": -1.44, "S": -1.53}, "mean_basin_volumes_Å3": {"Sr": 19.3, "Te": 47.8, "S": 36.8}}, "structure": {"cell": {"a": 4.357, "c": 42.986}, "sites": [["Sr", "6c", 0, 0, 0.127], ["Sr", "6c", 0, 0, 0.3812], ["Te", "3a", 0, 0, 0], ["S", "3b", 0, 0, 0.5], ["S", "6c", 0, 0, 0.2459]], "relaxed_in": "r²SCAN+rVV10", "starting_structure": "a calculated one from the Alexandria database"}, "ground_state": {"method": "r²SCAN+rVV10", "program": "our DFT code", "energy_above_hull_meV_per_atom": 31, "magnetic_order": "none"}, "run_times": {"this_property": ["Our DFT code, r²SCAN+rVV10 single point with Bader charges (8 atoms, 196 k-points): 15 s on 4 vCPUs (AMD EPYC)."]}}